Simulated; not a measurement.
{"series": "Quadrupole couplings: pairs of H in oxygen vacancies in amorphous In–Ga–Zn oxide (In:Ga:Zn = 3:2:1)", "what_changes": "the site", "about": "These values are gathered from the members' own records, and the series may have further members that aren't given here. A pair of members is compared in the methods that have both. The methods disagree on it if two put it in opposite orders, each by more than any stated margin, and it's otherwise too close to tell if one is within that margin. Signs are counted likewise. A percentage is null where the mean size is within the margin. Agreement between methods doesn't show that they're right.", "quantities": [{"quantity": "the size of ⁷¹Ga's C_Q at the nearest metal to an H on metal at charge 0, in MHz", "methods_and_checks": ["Plane-wave PAW DFT in VASP 6.6.1, with the potentials In_d, Ga_d_GW, Zn, O and H, at 450 eV, in a periodic amorphous cell of about 72 metal atoms, made self-consistent at the one k-point (¼, ¼, ¼). Each run begins with a rough one in PBEsol, which in a charged cell gives a BRMIX warning, as it starts from neutral atoms. Every run is a single point at a structure that r²SCAN relaxed in our DFT code, in a cell that a learned potential had quenched. A defect's structure is a minimum from a search about one site. It needn't be the lowest there, nor its charge the stable one. The cell has one defect for about 100 O, and a uniform background cancels any charge. Its O are matched to the perfect film's by the least movement, which also names any vacant site, and a distance from the defect is from the nearest of that site and its H. r²SCAN and LAK are meta-GGAs, and HSE06 is a screened hybrid. A quadrupole coupling, as NMR sees it, is C_Q = eQV_zz/h, where V_zz is the largest principal value in size of the electric field gradient at the nucleus, with the atoms at rest and no spin. η is that tensor's asymmetry, from 0 to 1, and near 1 the sign of C_Q means little. Q is 2.85783 for ²H, −25.58 for ¹⁷O, 772 for ¹¹⁵In, 107 for ⁷¹Ga and 122 for ⁶⁷Zn, in mb (Pyykkö, Mol. Phys. 116, 1328, 2018), the last good to 8%. The cores are frozen, so their polarisation is left out. The atoms described are any H, any hydroxyl's O, the nearest metal to any H on metal and, where electrons are trapped, the nearby metal or pair of metals whose spheres gain most s electrons in r²SCAN. Beside an H, those must also match the metals that hold the electrons in our DFT code. If that leaves no O or no metal, the most changed one is added, which is that within 4 Å whose 1s level the defect moves most, up or down. In, Ga and Zn count as bonded to O within 2.65, 2.35 and 2.5 Å, and to H within 2.45, 2.2 and 2.25, and H to O within 1.3. Against PySCF's r²SCAN with all electrons in 11 small molecules, the gradients at In, Ga and Zn were on average 10 to 12% too small with the usual potentials, and 2 to 4% with semicore ones, which free the next s and p shells. With either they were about 4% too small at O, and 3% too large at H. In four cells of amorphous InGaZnO₄, semicore potentials raised In's by 10%, Ga's by 9% and Zn's by 4%. No value here is corrected for that. In five defects' cells with the usual potentials, a cutoff of 600 eV or four k-points moved an element's in r²SCAN by under 1% on average. No larger cell was tried, and no second code has repeated a film. Against seven measured couplings of Zn, Ga and O in crystalline oxides and hydroxides, r²SCAN's median miss was 20%, which misses our bar of 15%, LAK's 20% and HSE06's 18%. r²SCAN's were 20 to 26% too small at three Ga, 43% at the one Zn, and up to 17% too large at three O. With semicore potentials, which we tried afterwards, its median miss was 18%. We found none at In or H, or in a film."], "members": [{"member": "cell 1, site 157, Ga 48 (3 O and 1 H)", "r²SCAN": 25.5, "LAK": 25.4, "HSE06": 26.2}, {"member": "cell 3, site 141, Ga 43 (4 O and 1 H)", "note": "Its form leaves a lasting rearrangement of the film.", "r²SCAN": 20.1, "LAK": 20.3, "HSE06": 20.5}, {"member": "cell 3, site 141, Ga 53 (3 O and 1 H)", "note": "Its form leaves a lasting rearrangement of the film.", "r²SCAN": 11.0, "LAK": 11.1, "HSE06": 11.4}, {"member": "cell 5, site 73, Ga 42 (3 O and 1 H)", "r²SCAN": 4.6, "LAK": 4.7, "HSE06": 4.8}, {"member": "cell 6, site 150, Ga 59 (3 O and 2 H)", "r²SCAN": 17.5, "LAK": 17.6, "HSE06": 17.8}, {"member": "cell 7, site 80, Ga 46 (3 O and 2 H)", "note": "Its form leaves a lasting rearrangement of the film.", "r²SCAN": 9.1, "LAK": 9.1, "HSE06": 9.4}, {"member": "cell 7, site 80, Ga 54 (3 O and 1 H)", "note": "Its form leaves a lasting rearrangement of the film.", "r²SCAN": 17.5, "LAK": 17.5, "HSE06": 18.1}, {"member": "cell 8, site 126, Ga 50 (4 O and 1 H)", "r²SCAN": 5.1, "LAK": 5.1, "HSE06": 5.6}, {"member": "cell 8, site 126, Ga 56 (3 O and 1 H)", "r²SCAN": 38.1, "LAK": 38.0, "HSE06": 38.8}], "agreement": {"margin": 0.2, "all methods": {"on_each_member's_sign": {"agree": 9, "disagree": 0}, "on_each_pair's_order": {"agree": 35, "disagree": 0, "too_close_to_tell": 1}}, "LAK against r²SCAN": {"on_each_member's_sign": {"agree": 9, "disagree": 0}, "on_each_pair's_order": {"agree": 35, "disagree": 0, "too_close_to_tell": 1}, "mean_difference": 0.0333, "mean_absolute_difference_as_percent_of_the_mean_size": 0.5, "mean_absolute_difference_in_changes_between_members_as_percent_of_their_mean_size": 0.9}, "HSE06 against r²SCAN": {"on_each_member's_sign": {"agree": 9, "disagree": 0}, "on_each_pair's_order": {"agree": 35, "disagree": 0, "too_close_to_tell": 1}, "mean_difference": 0.456, "mean_absolute_difference_as_percent_of_the_mean_size": 2.8, "mean_absolute_difference_in_changes_between_members_as_percent_of_their_mean_size": 1.7}}}, {"quantity": "the size of ⁷¹Ga's C_Q at the nearest metal to an H on metal at charge +2, in MHz", "methods_and_checks": ["Plane-wave PAW DFT in VASP 6.6.1, with the potentials In_d, Ga_d_GW, Zn, O and H, at 450 eV, in a periodic amorphous cell of about 72 metal atoms, made self-consistent at the one k-point (¼, ¼, ¼). Each run begins with a rough one in PBEsol, which in a charged cell gives a BRMIX warning, as it starts from neutral atoms. Every run is a single point at a structure that r²SCAN relaxed in our DFT code, in a cell that a learned potential had quenched. A defect's structure is a minimum from a search about one site. It needn't be the lowest there, nor its charge the stable one. The cell has one defect for about 100 O, and a uniform background cancels any charge. Its O are matched to the perfect film's by the least movement, which also names any vacant site, and a distance from the defect is from the nearest of that site and its H. r²SCAN and LAK are meta-GGAs, and HSE06 is a screened hybrid. A quadrupole coupling, as NMR sees it, is C_Q = eQV_zz/h, where V_zz is the largest principal value in size of the electric field gradient at the nucleus, with the atoms at rest and no spin. η is that tensor's asymmetry, from 0 to 1, and near 1 the sign of C_Q means little. Q is 2.85783 for ²H, −25.58 for ¹⁷O, 772 for ¹¹⁵In, 107 for ⁷¹Ga and 122 for ⁶⁷Zn, in mb (Pyykkö, Mol. Phys. 116, 1328, 2018), the last good to 8%. The cores are frozen, so their polarisation is left out. The atoms described are any H, any hydroxyl's O, the nearest metal to any H on metal and, where electrons are trapped, the nearby metal or pair of metals whose spheres gain most s electrons in r²SCAN. Beside an H, those must also match the metals that hold the electrons in our DFT code. If that leaves no O or no metal, the most changed one is added, which is that within 4 Å whose 1s level the defect moves most, up or down. In, Ga and Zn count as bonded to O within 2.65, 2.35 and 2.5 Å, and to H within 2.45, 2.2 and 2.25, and H to O within 1.3. Against PySCF's r²SCAN with all electrons in 11 small molecules, the gradients at In, Ga and Zn were on average 10 to 12% too small with the usual potentials, and 2 to 4% with semicore ones, which free the next s and p shells. With either they were about 4% too small at O, and 3% too large at H. In four cells of amorphous InGaZnO₄, semicore potentials raised In's by 10%, Ga's by 9% and Zn's by 4%. No value here is corrected for that. In five defects' cells with the usual potentials, a cutoff of 600 eV or four k-points moved an element's in r²SCAN by under 1% on average. No larger cell was tried, and no second code has repeated a film. Against seven measured couplings of Zn, Ga and O in crystalline oxides and hydroxides, r²SCAN's median miss was 20%, which misses our bar of 15%, LAK's 20% and HSE06's 18%. r²SCAN's were 20 to 26% too small at three Ga, 43% at the one Zn, and up to 17% too large at three O. With semicore potentials, which we tried afterwards, its median miss was 18%. We found none at In or H, or in a film."], "members": [{"member": "cell 1, site 157, Ga 48 (3 O and 1 H)", "r²SCAN": 20.1, "LAK": 20.1, "HSE06": 20.7}, {"member": "cell 3, site 141, Ga 53 (3 O and 1 H)", "r²SCAN": 16.5, "LAK": 16.6, "HSE06": 17.1}, {"member": "cell 7, site 80, Ga 54 (3 O and 1 H)", "r²SCAN": 17.9, "LAK": 18.0, "HSE06": 19.0}, {"member": "cell 8, site 126, Ga 56 (3 O and 1 H)", "r²SCAN": 33.5, "LAK": 33.2, "HSE06": 34.1}], "agreement": {"margin": 0.2, "all methods": {"on_each_member's_sign": {"agree": 4, "disagree": 0}, "on_each_pair's_order": {"agree": 6, "disagree": 0}}, "LAK against r²SCAN": {"on_each_member's_sign": {"agree": 4, "disagree": 0}, "on_each_pair's_order": {"agree": 6, "disagree": 0}, "mean_difference": -0.025, "mean_absolute_difference_as_percent_of_the_mean_size": 0.6, "mean_absolute_difference_in_changes_between_members_as_percent_of_their_mean_size": 2.4}, "HSE06 against r²SCAN": {"on_each_member's_sign": {"agree": 4, "disagree": 0}, "on_each_pair's_order": {"agree": 6, "disagree": 0}, "mean_difference": 0.725, "mean_absolute_difference_as_percent_of_the_mean_size": 3.3, "mean_absolute_difference_in_changes_between_members_as_percent_of_their_mean_size": 2.8}}}, {"quantity": "the size of ²H's C_Q at an H on metal at charge 0, in MHz", "methods_and_checks": ["Plane-wave PAW DFT in VASP 6.6.1, with the potentials In_d, Ga_d_GW, Zn, O and H, at 450 eV, in a periodic amorphous cell of about 72 metal atoms, made self-consistent at the one k-point (¼, ¼, ¼). Each run begins with a rough one in PBEsol, which in a charged cell gives a BRMIX warning, as it starts from neutral atoms. Every run is a single point at a structure that r²SCAN relaxed in our DFT code, in a cell that a learned potential had quenched. A defect's structure is a minimum from a search about one site. It needn't be the lowest there, nor its charge the stable one. The cell has one defect for about 100 O, and a uniform background cancels any charge. Its O are matched to the perfect film's by the least movement, which also names any vacant site, and a distance from the defect is from the nearest of that site and its H. r²SCAN and LAK are meta-GGAs, and HSE06 is a screened hybrid. A quadrupole coupling, as NMR sees it, is C_Q = eQV_zz/h, where V_zz is the largest principal value in size of the electric field gradient at the nucleus, with the atoms at rest and no spin. η is that tensor's asymmetry, from 0 to 1, and near 1 the sign of C_Q means little. Q is 2.85783 for ²H, −25.58 for ¹⁷O, 772 for ¹¹⁵In, 107 for ⁷¹Ga and 122 for ⁶⁷Zn, in mb (Pyykkö, Mol. Phys. 116, 1328, 2018), the last good to 8%. The cores are frozen, so their polarisation is left out. The atoms described are any H, any hydroxyl's O, the nearest metal to any H on metal and, where electrons are trapped, the nearby metal or pair of metals whose spheres gain most s electrons in r²SCAN. Beside an H, those must also match the metals that hold the electrons in our DFT code. If that leaves no O or no metal, the most changed one is added, which is that within 4 Å whose 1s level the defect moves most, up or down. In, Ga and Zn count as bonded to O within 2.65, 2.35 and 2.5 Å, and to H within 2.45, 2.2 and 2.25, and H to O within 1.3. Against PySCF's r²SCAN with all electrons in 11 small molecules, the gradients at In, Ga and Zn were on average 10 to 12% too small with the usual potentials, and 2 to 4% with semicore ones, which free the next s and p shells. With either they were about 4% too small at O, and 3% too large at H. In four cells of amorphous InGaZnO₄, semicore potentials raised In's by 10%, Ga's by 9% and Zn's by 4%. No value here is corrected for that. In five defects' cells with the usual potentials, a cutoff of 600 eV or four k-points moved an element's in r²SCAN by under 1% on average. No larger cell was tried, and no second code has repeated a film. Against seven measured couplings of Zn, Ga and O in crystalline oxides and hydroxides, r²SCAN's median miss was 20%, which misses our bar of 15%, LAK's 20% and HSE06's 18%. r²SCAN's were 20 to 26% too small at three Ga, 43% at the one Zn, and up to 17% too large at three O. With semicore potentials, which we tried afterwards, its median miss was 18%. We found none at In or H, or in a film."], "members": [{"member": "cell 1, site 157, H 173 (GaZn)", "r²SCAN": 0.078, "LAK": 0.081, "HSE06": 0.08}, {"member": "cell 1, site 157, H 174 (InZn)", "r²SCAN": 0.063, "LAK": 0.066, "HSE06": 0.066}, {"member": "cell 2, site 82, H 173 (In2)", "r²SCAN": 0.057, "LAK": 0.06, "HSE06": 0.057}, {"member": "cell 2, site 82, H 174 (InZn)", "r²SCAN": 0.06, "LAK": 0.063, "HSE06": 0.062}, {"member": "cell 3, site 141, H 173 (InGa)", "note": "Its form leaves a lasting rearrangement of the film.", "r²SCAN": 0.07, "LAK": 0.072, "HSE06": 0.072}, {"member": "cell 3, site 141, H 174 (GaZn)", "note": "Its form leaves a lasting rearrangement of the film.", "r²SCAN": 0.087, "LAK": 0.089, "HSE06": 0.09}, {"member": "cell 4, site 122, H 173 (InGa)", "r²SCAN": 0.073, "LAK": 0.076, "HSE06": 0.076}, {"member": "cell 4, site 122, H 174 (In2)", "r²SCAN": 0.084, "LAK": 0.087, "HSE06": 0.086}, {"member": "cell 5, site 73, H 173 (In3)", "r²SCAN": 0.047, "LAK": 0.049, "HSE06": 0.048}, {"member": "cell 5, site 73, H 174 (InGa)", "r²SCAN": 0.066, "LAK": 0.069, "HSE06": 0.066}, {"member": "cell 6, site 150, H 173 (InGa)", "r²SCAN": 0.069, "LAK": 0.071, "HSE06": 0.07}, {"member": "cell 6, site 150, H 174 (GaZn)", "r²SCAN": 0.079, "LAK": 0.082, "HSE06": 0.08}, {"member": "cell 7, site 80, H 173 (Ga2)", "note": "Its form leaves a lasting rearrangement of the film.", "r²SCAN": 0.106, "LAK": 0.111, "HSE06": 0.109}, {"member": "cell 7, site 80, H 174 (InGa)", "note": "Its form leaves a lasting rearrangement of the film.", "r²SCAN": 0.063, "LAK": 0.066, "HSE06": 0.065}, {"member": "cell 8, site 126, H 173 (InGa)", "r²SCAN": 0.058, "LAK": 0.06, "HSE06": 0.061}, {"member": "cell 8, site 126, H 174 (Ga)", "r²SCAN": 0.086, "LAK": 0.09, "HSE06": 0.086}], "agreement": {"margin": 0.002, "all methods": {"on_each_member's_sign": {"agree": 16, "disagree": 0}, "on_each_pair's_order": {"agree": 109, "disagree": 0, "too_close_to_tell": 11}}, "LAK against r²SCAN": {"on_each_member's_sign": {"agree": 16, "disagree": 0}, "on_each_pair's_order": {"agree": 111, "disagree": 0, "too_close_to_tell": 9}, "mean_difference": 0.00287, "mean_absolute_difference_as_percent_of_the_mean_size": 4.0, "mean_absolute_difference_in_changes_between_members_as_percent_of_their_mean_size": 4.9}, "HSE06 against r²SCAN": {"on_each_member's_sign": {"agree": 16, "disagree": 0}, "on_each_pair's_order": {"agree": 111, "disagree": 0, "too_close_to_tell": 9}, "mean_difference": 0.00175, "mean_absolute_difference_as_percent_of_the_mean_size": 2.4, "mean_absolute_difference_in_changes_between_members_as_percent_of_their_mean_size": 7.7}}}, {"quantity": "the size of ²H's C_Q at an H on metal at charge +2, in MHz", "methods_and_checks": ["Plane-wave PAW DFT in VASP 6.6.1, with the potentials In_d, Ga_d_GW, Zn, O and H, at 450 eV, in a periodic amorphous cell of about 72 metal atoms, made self-consistent at the one k-point (¼, ¼, ¼). Each run begins with a rough one in PBEsol, which in a charged cell gives a BRMIX warning, as it starts from neutral atoms. Every run is a single point at a structure that r²SCAN relaxed in our DFT code, in a cell that a learned potential had quenched. A defect's structure is a minimum from a search about one site. It needn't be the lowest there, nor its charge the stable one. The cell has one defect for about 100 O, and a uniform background cancels any charge. Its O are matched to the perfect film's by the least movement, which also names any vacant site, and a distance from the defect is from the nearest of that site and its H. r²SCAN and LAK are meta-GGAs, and HSE06 is a screened hybrid. A quadrupole coupling, as NMR sees it, is C_Q = eQV_zz/h, where V_zz is the largest principal value in size of the electric field gradient at the nucleus, with the atoms at rest and no spin. η is that tensor's asymmetry, from 0 to 1, and near 1 the sign of C_Q means little. Q is 2.85783 for ²H, −25.58 for ¹⁷O, 772 for ¹¹⁵In, 107 for ⁷¹Ga and 122 for ⁶⁷Zn, in mb (Pyykkö, Mol. Phys. 116, 1328, 2018), the last good to 8%. The cores are frozen, so their polarisation is left out. The atoms described are any H, any hydroxyl's O, the nearest metal to any H on metal and, where electrons are trapped, the nearby metal or pair of metals whose spheres gain most s electrons in r²SCAN. Beside an H, those must also match the metals that hold the electrons in our DFT code. If that leaves no O or no metal, the most changed one is added, which is that within 4 Å whose 1s level the defect moves most, up or down. In, Ga and Zn count as bonded to O within 2.65, 2.35 and 2.5 Å, and to H within 2.45, 2.2 and 2.25, and H to O within 1.3. Against PySCF's r²SCAN with all electrons in 11 small molecules, the gradients at In, Ga and Zn were on average 10 to 12% too small with the usual potentials, and 2 to 4% with semicore ones, which free the next s and p shells. With either they were about 4% too small at O, and 3% too large at H. In four cells of amorphous InGaZnO₄, semicore potentials raised In's by 10%, Ga's by 9% and Zn's by 4%. No value here is corrected for that. In five defects' cells with the usual potentials, a cutoff of 600 eV or four k-points moved an element's in r²SCAN by under 1% on average. No larger cell was tried, and no second code has repeated a film. Against seven measured couplings of Zn, Ga and O in crystalline oxides and hydroxides, r²SCAN's median miss was 20%, which misses our bar of 15%, LAK's 20% and HSE06's 18%. r²SCAN's were 20 to 26% too small at three Ga, 43% at the one Zn, and up to 17% too large at three O. With semicore potentials, which we tried afterwards, its median miss was 18%. We found none at In or H, or in a film."], "members": [{"member": "cell 1, site 157, H 173 (GaZn)", "r²SCAN": 0.066, "LAK": 0.069, "HSE06": 0.068}, {"member": "cell 2, site 82, H 173 (InZn)", "r²SCAN": 0.065, "LAK": 0.068, "HSE06": 0.067}, {"member": "cell 3, site 141, H 173 (GaZn)", "r²SCAN": 0.076, "LAK": 0.078, "HSE06": 0.079}, {"member": "cell 4, site 122, H 173 (In3)", "r²SCAN": 0.02, "LAK": 0.021, "HSE06": 0.021}, {"member": "cell 5, site 73, H 173 (In2)", "r²SCAN": 0.059, "LAK": 0.062, "HSE06": 0.061}, {"member": "cell 6, site 150, H 174 (GaZn)", "r²SCAN": 0.076, "LAK": 0.079, "HSE06": 0.08}, {"member": "cell 7, site 80, H 174 (InGa)", "r²SCAN": 0.057, "LAK": 0.059, "HSE06": 0.058}, {"member": "cell 8, site 126, H 173 (Ga)", "r²SCAN": 0.09, "LAK": 0.094, "HSE06": 0.09}], "agreement": {"margin": 0.002, "all methods": {"on_each_member's_sign": {"agree": 8, "disagree": 0}, "on_each_pair's_order": {"agree": 25, "disagree": 0, "too_close_to_tell": 3}}, "LAK against r²SCAN": {"on_each_member's_sign": {"agree": 8, "disagree": 0}, "on_each_pair's_order": {"agree": 25, "disagree": 0, "too_close_to_tell": 3}, "mean_difference": 0.00263, "mean_absolute_difference_as_percent_of_the_mean_size": 4.1, "mean_absolute_difference_in_changes_between_members_as_percent_of_their_mean_size": 4.6}, "HSE06 against r²SCAN": {"on_each_member's_sign": {"agree": 8, "disagree": 0}, "on_each_pair's_order": {"agree": 25, "disagree": 0, "too_close_to_tell": 3}, "mean_difference": 0.00188, "mean_absolute_difference_as_percent_of_the_mean_size": 2.9, "mean_absolute_difference_in_changes_between_members_as_percent_of_their_mean_size": 6.4}}}, {"quantity": "the size of ²H's C_Q at a hydroxyl's H at charge +2, in MHz", "methods_and_checks": ["Plane-wave PAW DFT in VASP 6.6.1, with the potentials In_d, Ga_d_GW, Zn, O and H, at 450 eV, in a periodic amorphous cell of about 72 metal atoms, made self-consistent at the one k-point (¼, ¼, ¼). Each run begins with a rough one in PBEsol, which in a charged cell gives a BRMIX warning, as it starts from neutral atoms. Every run is a single point at a structure that r²SCAN relaxed in our DFT code, in a cell that a learned potential had quenched. A defect's structure is a minimum from a search about one site. It needn't be the lowest there, nor its charge the stable one. The cell has one defect for about 100 O, and a uniform background cancels any charge. Its O are matched to the perfect film's by the least movement, which also names any vacant site, and a distance from the defect is from the nearest of that site and its H. r²SCAN and LAK are meta-GGAs, and HSE06 is a screened hybrid. A quadrupole coupling, as NMR sees it, is C_Q = eQV_zz/h, where V_zz is the largest principal value in size of the electric field gradient at the nucleus, with the atoms at rest and no spin. η is that tensor's asymmetry, from 0 to 1, and near 1 the sign of C_Q means little. Q is 2.85783 for ²H, −25.58 for ¹⁷O, 772 for ¹¹⁵In, 107 for ⁷¹Ga and 122 for ⁶⁷Zn, in mb (Pyykkö, Mol. Phys. 116, 1328, 2018), the last good to 8%. The cores are frozen, so their polarisation is left out. The atoms described are any H, any hydroxyl's O, the nearest metal to any H on metal and, where electrons are trapped, the nearby metal or pair of metals whose spheres gain most s electrons in r²SCAN. Beside an H, those must also match the metals that hold the electrons in our DFT code. If that leaves no O or no metal, the most changed one is added, which is that within 4 Å whose 1s level the defect moves most, up or down. In, Ga and Zn count as bonded to O within 2.65, 2.35 and 2.5 Å, and to H within 2.45, 2.2 and 2.25, and H to O within 1.3. Against PySCF's r²SCAN with all electrons in 11 small molecules, the gradients at In, Ga and Zn were on average 10 to 12% too small with the usual potentials, and 2 to 4% with semicore ones, which free the next s and p shells. With either they were about 4% too small at O, and 3% too large at H. In four cells of amorphous InGaZnO₄, semicore potentials raised In's by 10%, Ga's by 9% and Zn's by 4%. No value here is corrected for that. In five defects' cells with the usual potentials, a cutoff of 600 eV or four k-points moved an element's in r²SCAN by under 1% on average. No larger cell was tried, and no second code has repeated a film. Against seven measured couplings of Zn, Ga and O in crystalline oxides and hydroxides, r²SCAN's median miss was 20%, which misses our bar of 15%, LAK's 20% and HSE06's 18%. r²SCAN's were 20 to 26% too small at three Ga, 43% at the one Zn, and up to 17% too large at three O. With semicore potentials, which we tried afterwards, its median miss was 18%. We found none at In or H, or in a film."], "members": [{"member": "cell 1, site 157, H 174 (InGa)", "r²SCAN": 0.176, "LAK": 0.174, "HSE06": 0.176}, {"member": "cell 2, site 82, H 174 (InGa)", "r²SCAN": 0.3, "LAK": 0.301, "HSE06": 0.301}, {"member": "cell 3, site 141, H 174 (In2Ga)", "r²SCAN": 0.198, "LAK": 0.196, "HSE06": 0.199}, {"member": "cell 4, site 122, H 174 (In2Ga)", "r²SCAN": 0.199, "LAK": 0.197, "HSE06": 0.2}, {"member": "cell 5, site 73, H 174 (InGa)", "r²SCAN": 0.283, "LAK": 0.283, "HSE06": 0.284}, {"member": "cell 6, site 150, H 173 (InGa)", "r²SCAN": 0.278, "LAK": 0.277, "HSE06": 0.28}, {"member": "cell 7, site 80, H 173 (In2Ga)", "r²SCAN": 0.267, "LAK": 0.266, "HSE06": 0.268}, {"member": "cell 8, site 126, H 174 (Ga2)", "r²SCAN": 0.098, "LAK": 0.092, "HSE06": 0.096}], "agreement": {"margin": 0.002, "all methods": {"on_each_member's_sign": {"agree": 8, "disagree": 0}, "on_each_pair's_order": {"agree": 27, "disagree": 0, "too_close_to_tell": 1}}, "LAK against r²SCAN": {"on_each_member's_sign": {"agree": 8, "disagree": 0}, "on_each_pair's_order": {"agree": 27, "disagree": 0, "too_close_to_tell": 1}, "mean_difference": -0.00163, "mean_absolute_difference_as_percent_of_the_mean_size": 0.8, "mean_absolute_difference_in_changes_between_members_as_percent_of_their_mean_size": 2.8}, "HSE06 against r²SCAN": {"on_each_member's_sign": {"agree": 8, "disagree": 0}, "on_each_pair's_order": {"agree": 27, "disagree": 0, "too_close_to_tell": 1}, "mean_difference": 0.000625, "mean_absolute_difference_as_percent_of_the_mean_size": 0.5, "mean_absolute_difference_in_changes_between_members_as_percent_of_their_mean_size": 1.5}}}, {"quantity": "the size of ¹¹⁵In's C_Q at the nearest metal to an H on metal at charge 0, in MHz", "methods_and_checks": ["Plane-wave PAW DFT in VASP 6.6.1, with the potentials In_d, Ga_d_GW, Zn, O and H, at 450 eV, in a periodic amorphous cell of about 72 metal atoms, made self-consistent at the one k-point (¼, ¼, ¼). Each run begins with a rough one in PBEsol, which in a charged cell gives a BRMIX warning, as it starts from neutral atoms. Every run is a single point at a structure that r²SCAN relaxed in our DFT code, in a cell that a learned potential had quenched. A defect's structure is a minimum from a search about one site. It needn't be the lowest there, nor its charge the stable one. The cell has one defect for about 100 O, and a uniform background cancels any charge. Its O are matched to the perfect film's by the least movement, which also names any vacant site, and a distance from the defect is from the nearest of that site and its H. r²SCAN and LAK are meta-GGAs, and HSE06 is a screened hybrid. A quadrupole coupling, as NMR sees it, is C_Q = eQV_zz/h, where V_zz is the largest principal value in size of the electric field gradient at the nucleus, with the atoms at rest and no spin. η is that tensor's asymmetry, from 0 to 1, and near 1 the sign of C_Q means little. Q is 2.85783 for ²H, −25.58 for ¹⁷O, 772 for ¹¹⁵In, 107 for ⁷¹Ga and 122 for ⁶⁷Zn, in mb (Pyykkö, Mol. Phys. 116, 1328, 2018), the last good to 8%. The cores are frozen, so their polarisation is left out. The atoms described are any H, any hydroxyl's O, the nearest metal to any H on metal and, where electrons are trapped, the nearby metal or pair of metals whose spheres gain most s electrons in r²SCAN. Beside an H, those must also match the metals that hold the electrons in our DFT code. If that leaves no O or no metal, the most changed one is added, which is that within 4 Å whose 1s level the defect moves most, up or down. In, Ga and Zn count as bonded to O within 2.65, 2.35 and 2.5 Å, and to H within 2.45, 2.2 and 2.25, and H to O within 1.3. Against PySCF's r²SCAN with all electrons in 11 small molecules, the gradients at In, Ga and Zn were on average 10 to 12% too small with the usual potentials, and 2 to 4% with semicore ones, which free the next s and p shells. With either they were about 4% too small at O, and 3% too large at H. In four cells of amorphous InGaZnO₄, semicore potentials raised In's by 10%, Ga's by 9% and Zn's by 4%. No value here is corrected for that. In five defects' cells with the usual potentials, a cutoff of 600 eV or four k-points moved an element's in r²SCAN by under 1% on average. No larger cell was tried, and no second code has repeated a film. Against seven measured couplings of Zn, Ga and O in crystalline oxides and hydroxides, r²SCAN's median miss was 20%, which misses our bar of 15%, LAK's 20% and HSE06's 18%. r²SCAN's were 20 to 26% too small at three Ga, 43% at the one Zn, and up to 17% too large at three O. With semicore potentials, which we tried afterwards, its median miss was 18%. We found none at In or H, or in a film."], "members": [{"member": "cell 1, site 157, In 17 (4 O and 1 H)", "r²SCAN": 364.0, "LAK": 357.0, "HSE06": 382.0}, {"member": "cell 2, site 82, In 1 (4 O and 1 H)", "r²SCAN": 443.0, "LAK": 438.0, "HSE06": 462.0}, {"member": "cell 2, site 82, In 3 (4 O and 1 H)", "r²SCAN": 283.0, "LAK": 280.0, "HSE06": 296.0}, {"member": "cell 4, site 122, In 19 (4 O and 1 H)", "r²SCAN": 175.0, "LAK": 177.0, "HSE06": 181.0}, {"member": "cell 4, site 122, In 35 (5 O and 1 H)", "r²SCAN": 405.0, "LAK": 402.0, "HSE06": 422.0}, {"member": "cell 5, site 73, In 1 (5 O and 1 H)", "r²SCAN": 103.0, "LAK": 103.0, "HSE06": 107.0}], "agreement": {"margin": 2.0, "all methods": {"on_each_member's_sign": {"agree": 6, "disagree": 0}, "on_each_pair's_order": {"agree": 15, "disagree": 0}}, "LAK against r²SCAN": {"on_each_member's_sign": {"agree": 6, "disagree": 0}, "on_each_pair's_order": {"agree": 15, "disagree": 0}, "mean_difference": -2.67, "mean_absolute_difference_as_percent_of_the_mean_size": 1.1, "mean_absolute_difference_in_changes_between_members_as_percent_of_their_mean_size": 2.4}, "HSE06 against r²SCAN": {"on_each_member's_sign": {"agree": 6, "disagree": 0}, "on_each_pair's_order": {"agree": 15, "disagree": 0}, "mean_difference": 12.8, "mean_absolute_difference_as_percent_of_the_mean_size": 4.3, "mean_absolute_difference_in_changes_between_members_as_percent_of_their_mean_size": 4.7}}}, {"quantity": "the size of ¹⁷O's C_Q at the most changed O within 4 Å at charge 0, in MHz", "methods_and_checks": ["Plane-wave PAW DFT in VASP 6.6.1, with the potentials In_d, Ga_d_GW, Zn, O and H, at 450 eV, in a periodic amorphous cell of about 72 metal atoms, made self-consistent at the one k-point (¼, ¼, ¼). Each run begins with a rough one in PBEsol, which in a charged cell gives a BRMIX warning, as it starts from neutral atoms. Every run is a single point at a structure that r²SCAN relaxed in our DFT code, in a cell that a learned potential had quenched. A defect's structure is a minimum from a search about one site. It needn't be the lowest there, nor its charge the stable one. The cell has one defect for about 100 O, and a uniform background cancels any charge. Its O are matched to the perfect film's by the least movement, which also names any vacant site, and a distance from the defect is from the nearest of that site and its H. r²SCAN and LAK are meta-GGAs, and HSE06 is a screened hybrid. A quadrupole coupling, as NMR sees it, is C_Q = eQV_zz/h, where V_zz is the largest principal value in size of the electric field gradient at the nucleus, with the atoms at rest and no spin. η is that tensor's asymmetry, from 0 to 1, and near 1 the sign of C_Q means little. Q is 2.85783 for ²H, −25.58 for ¹⁷O, 772 for ¹¹⁵In, 107 for ⁷¹Ga and 122 for ⁶⁷Zn, in mb (Pyykkö, Mol. Phys. 116, 1328, 2018), the last good to 8%. The cores are frozen, so their polarisation is left out. The atoms described are any H, any hydroxyl's O, the nearest metal to any H on metal and, where electrons are trapped, the nearby metal or pair of metals whose spheres gain most s electrons in r²SCAN. Beside an H, those must also match the metals that hold the electrons in our DFT code. If that leaves no O or no metal, the most changed one is added, which is that within 4 Å whose 1s level the defect moves most, up or down. In, Ga and Zn count as bonded to O within 2.65, 2.35 and 2.5 Å, and to H within 2.45, 2.2 and 2.25, and H to O within 1.3. Against PySCF's r²SCAN with all electrons in 11 small molecules, the gradients at In, Ga and Zn were on average 10 to 12% too small with the usual potentials, and 2 to 4% with semicore ones, which free the next s and p shells. With either they were about 4% too small at O, and 3% too large at H. In four cells of amorphous InGaZnO₄, semicore potentials raised In's by 10%, Ga's by 9% and Zn's by 4%. No value here is corrected for that. In five defects' cells with the usual potentials, a cutoff of 600 eV or four k-points moved an element's in r²SCAN by under 1% on average. No larger cell was tried, and no second code has repeated a film. Against seven measured couplings of Zn, Ga and O in crystalline oxides and hydroxides, r²SCAN's median miss was 20%, which misses our bar of 15%, LAK's 20% and HSE06's 18%. r²SCAN's were 20 to 26% too small at three Ga, 43% at the one Zn, and up to 17% too large at three O. With semicore potentials, which we tried afterwards, its median miss was 18%. We found none at In or H, or in a film."], "members": [{"member": "cell 1, site 157, O 110 (In2Ga)", "r²SCAN": 4.75, "LAK": 4.39, "HSE06": 4.99}, {"member": "cell 2, site 82, O 107 (In2GaZn)", "r²SCAN": 3.53, "LAK": 3.39, "HSE06": 3.68}, {"member": "cell 3, site 141, O 159 (In3)", "note": "Its form leaves a lasting rearrangement of the film.", "r²SCAN": 4.49, "LAK": 4.27, "HSE06": 4.74}, {"member": "cell 4, site 122, O 126 (InGa2)", "r²SCAN": 3.72, "LAK": 3.43, "HSE06": 3.93}, {"member": "cell 5, site 73, O 124 (In4)", "r²SCAN": 3.55, "LAK": 3.35, "HSE06": 3.77}, {"member": "cell 6, site 150, O 86 (In2Zn2)", "r²SCAN": 1.06, "LAK": 1.01, "HSE06": 1.12}, {"member": "cell 7, site 80, O 144 (In2GaZn)", "note": "Its form leaves a lasting rearrangement of the film.", "r²SCAN": 1.75, "LAK": 1.69, "HSE06": 1.81}, {"member": "cell 8, site 126, O 118 (InGaZn2)", "r²SCAN": 1.18, "LAK": 1.21, "HSE06": 1.27}], "agreement": {"margin": 0.02, "all methods": {"on_each_member's_sign": {"agree": 8, "disagree": 0}, "on_each_pair's_order": {"agree": 27, "disagree": 1}}, "LAK against r²SCAN": {"on_each_member's_sign": {"agree": 8, "disagree": 0}, "on_each_pair's_order": {"agree": 27, "disagree": 0, "too_close_to_tell": 1}, "mean_difference": -0.161, "mean_absolute_difference_as_percent_of_the_mean_size": 5.6, "mean_absolute_difference_in_changes_between_members_as_percent_of_their_mean_size": 9.3}, "HSE06 against r²SCAN": {"on_each_member's_sign": {"agree": 8, "disagree": 0}, "on_each_pair's_order": {"agree": 27, "disagree": 0, "too_close_to_tell": 1}, "mean_difference": 0.16, "mean_absolute_difference_as_percent_of_the_mean_size": 5.3, "mean_absolute_difference_in_changes_between_members_as_percent_of_their_mean_size": 5.5}}}, {"quantity": "the size of ¹⁷O's C_Q at a hydroxyl's O at charge +2, in MHz", "methods_and_checks": ["Plane-wave PAW DFT in VASP 6.6.1, with the potentials In_d, Ga_d_GW, Zn, O and H, at 450 eV, in a periodic amorphous cell of about 72 metal atoms, made self-consistent at the one k-point (¼, ¼, ¼). Each run begins with a rough one in PBEsol, which in a charged cell gives a BRMIX warning, as it starts from neutral atoms. Every run is a single point at a structure that r²SCAN relaxed in our DFT code, in a cell that a learned potential had quenched. A defect's structure is a minimum from a search about one site. It needn't be the lowest there, nor its charge the stable one. The cell has one defect for about 100 O, and a uniform background cancels any charge. Its O are matched to the perfect film's by the least movement, which also names any vacant site, and a distance from the defect is from the nearest of that site and its H. r²SCAN and LAK are meta-GGAs, and HSE06 is a screened hybrid. A quadrupole coupling, as NMR sees it, is C_Q = eQV_zz/h, where V_zz is the largest principal value in size of the electric field gradient at the nucleus, with the atoms at rest and no spin. η is that tensor's asymmetry, from 0 to 1, and near 1 the sign of C_Q means little. Q is 2.85783 for ²H, −25.58 for ¹⁷O, 772 for ¹¹⁵In, 107 for ⁷¹Ga and 122 for ⁶⁷Zn, in mb (Pyykkö, Mol. Phys. 116, 1328, 2018), the last good to 8%. The cores are frozen, so their polarisation is left out. The atoms described are any H, any hydroxyl's O, the nearest metal to any H on metal and, where electrons are trapped, the nearby metal or pair of metals whose spheres gain most s electrons in r²SCAN. Beside an H, those must also match the metals that hold the electrons in our DFT code. If that leaves no O or no metal, the most changed one is added, which is that within 4 Å whose 1s level the defect moves most, up or down. In, Ga and Zn count as bonded to O within 2.65, 2.35 and 2.5 Å, and to H within 2.45, 2.2 and 2.25, and H to O within 1.3. Against PySCF's r²SCAN with all electrons in 11 small molecules, the gradients at In, Ga and Zn were on average 10 to 12% too small with the usual potentials, and 2 to 4% with semicore ones, which free the next s and p shells. With either they were about 4% too small at O, and 3% too large at H. In four cells of amorphous InGaZnO₄, semicore potentials raised In's by 10%, Ga's by 9% and Zn's by 4%. No value here is corrected for that. In five defects' cells with the usual potentials, a cutoff of 600 eV or four k-points moved an element's in r²SCAN by under 1% on average. No larger cell was tried, and no second code has repeated a film. Against seven measured couplings of Zn, Ga and O in crystalline oxides and hydroxides, r²SCAN's median miss was 20%, which misses our bar of 15%, LAK's 20% and HSE06's 18%. r²SCAN's were 20 to 26% too small at three Ga, 43% at the one Zn, and up to 17% too large at three O. With semicore potentials, which we tried afterwards, its median miss was 18%. We found none at In or H, or in a film."], "members": [{"member": "cell 1, site 157, O 73 (InGa)", "r²SCAN": 5.31, "LAK": 5.13, "HSE06": 5.48}, {"member": "cell 2, site 82, O 102 (InGa)", "r²SCAN": 7.61, "LAK": 7.79, "HSE06": 7.6}, {"member": "cell 3, site 141, O 148 (In2Ga)", "r²SCAN": 4.54, "LAK": 4.8, "HSE06": 4.56}, {"member": "cell 4, site 122, O 80 (In2Ga)", "r²SCAN": 4.44, "LAK": 4.73, "HSE06": 4.44}, {"member": "cell 5, site 73, O 145 (InGa)", "r²SCAN": 5.77, "LAK": 5.98, "HSE06": 5.88}, {"member": "cell 6, site 150, O 106 (InGa)", "r²SCAN": 6.68, "LAK": 6.55, "HSE06": 6.84}, {"member": "cell 7, site 80, O 90 (In2Ga)", "r²SCAN": 5.93, "LAK": 6.13, "HSE06": 5.94}, {"member": "cell 8, site 126, O 147 (Ga2)", "r²SCAN": 3.35, "LAK": 3.43, "HSE06": 3.42}], "agreement": {"margin": 0.02, "all methods": {"on_each_member's_sign": {"agree": 8, "disagree": 0}, "on_each_pair's_order": {"agree": 28, "disagree": 0}}, "LAK against r²SCAN": {"on_each_member's_sign": {"agree": 8, "disagree": 0}, "on_each_pair's_order": {"agree": 28, "disagree": 0}, "mean_difference": 0.114, "mean_absolute_difference_as_percent_of_the_mean_size": 3.5, "mean_absolute_difference_in_changes_between_members_as_percent_of_their_mean_size": 12.4}, "HSE06 against r²SCAN": {"on_each_member's_sign": {"agree": 8, "disagree": 0}, "on_each_pair's_order": {"agree": 28, "disagree": 0}, "mean_difference": 0.0663, "mean_absolute_difference_as_percent_of_the_mean_size": 1.3, "mean_absolute_difference_in_changes_between_members_as_percent_of_their_mean_size": 5.3}}}, {"quantity": "the size of ¹¹⁵In's C_Q at the nearest metal to an H on metal at charge +2, in MHz", "methods_and_checks": ["Plane-wave PAW DFT in VASP 6.6.1, with the potentials In_d, Ga_d_GW, Zn, O and H, at 450 eV, in a periodic amorphous cell of about 72 metal atoms, made self-consistent at the one k-point (¼, ¼, ¼). Each run begins with a rough one in PBEsol, which in a charged cell gives a BRMIX warning, as it starts from neutral atoms. Every run is a single point at a structure that r²SCAN relaxed in our DFT code, in a cell that a learned potential had quenched. A defect's structure is a minimum from a search about one site. It needn't be the lowest there, nor its charge the stable one. The cell has one defect for about 100 O, and a uniform background cancels any charge. Its O are matched to the perfect film's by the least movement, which also names any vacant site, and a distance from the defect is from the nearest of that site and its H. r²SCAN and LAK are meta-GGAs, and HSE06 is a screened hybrid. A quadrupole coupling, as NMR sees it, is C_Q = eQV_zz/h, where V_zz is the largest principal value in size of the electric field gradient at the nucleus, with the atoms at rest and no spin. η is that tensor's asymmetry, from 0 to 1, and near 1 the sign of C_Q means little. Q is 2.85783 for ²H, −25.58 for ¹⁷O, 772 for ¹¹⁵In, 107 for ⁷¹Ga and 122 for ⁶⁷Zn, in mb (Pyykkö, Mol. Phys. 116, 1328, 2018), the last good to 8%. The cores are frozen, so their polarisation is left out. The atoms described are any H, any hydroxyl's O, the nearest metal to any H on metal and, where electrons are trapped, the nearby metal or pair of metals whose spheres gain most s electrons in r²SCAN. Beside an H, those must also match the metals that hold the electrons in our DFT code. If that leaves no O or no metal, the most changed one is added, which is that within 4 Å whose 1s level the defect moves most, up or down. In, Ga and Zn count as bonded to O within 2.65, 2.35 and 2.5 Å, and to H within 2.45, 2.2 and 2.25, and H to O within 1.3. Against PySCF's r²SCAN with all electrons in 11 small molecules, the gradients at In, Ga and Zn were on average 10 to 12% too small with the usual potentials, and 2 to 4% with semicore ones, which free the next s and p shells. With either they were about 4% too small at O, and 3% too large at H. In four cells of amorphous InGaZnO₄, semicore potentials raised In's by 10%, Ga's by 9% and Zn's by 4%. No value here is corrected for that. In five defects' cells with the usual potentials, a cutoff of 600 eV or four k-points moved an element's in r²SCAN by under 1% on average. No larger cell was tried, and no second code has repeated a film. Against seven measured couplings of Zn, Ga and O in crystalline oxides and hydroxides, r²SCAN's median miss was 20%, which misses our bar of 15%, LAK's 20% and HSE06's 18%. r²SCAN's were 20 to 26% too small at three Ga, 43% at the one Zn, and up to 17% too large at three O. With semicore potentials, which we tried afterwards, its median miss was 18%. We found none at In or H, or in a film."], "members": [{"member": "cell 2, site 82, In 3 (4 O and 1 H)", "r²SCAN": 221.0, "LAK": 220.0, "HSE06": 233.0}, {"member": "cell 4, site 122, In 35 (5 O and 1 H)", "r²SCAN": 337.0, "LAK": 335.0, "HSE06": 353.0}, {"member": "cell 5, site 73, In 27 (5 O and 1 H)", "r²SCAN": 114.0, "LAK": 113.0, "HSE06": 118.0}], "agreement": {"margin": 2.0, "all methods": {"on_each_member's_sign": {"agree": 3, "disagree": 0}, "on_each_pair's_order": {"agree": 3, "disagree": 0}}, "LAK against r²SCAN": {"on_each_member's_sign": {"agree": 3, "disagree": 0}, "on_each_pair's_order": {"agree": 3, "disagree": 0}, "mean_difference": -1.33, "mean_absolute_difference_as_percent_of_the_mean_size": 0.6, "mean_absolute_difference_in_changes_between_members_as_percent_of_their_mean_size": 0.4}, "HSE06 against r²SCAN": {"on_each_member's_sign": {"agree": 3, "disagree": 0}, "on_each_pair's_order": {"agree": 3, "disagree": 0}, "mean_difference": 10.7, "mean_absolute_difference_as_percent_of_the_mean_size": 4.8, "mean_absolute_difference_in_changes_between_members_as_percent_of_their_mean_size": 5.4}}}]}